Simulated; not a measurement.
{"formula": "AgIn5Te8", "space_group": "F-43m", "property": "orbital make-up of the electronic states", "method": {"name": "r²SCAN+rVV10, with Löwdin's projections of the states", "program": "our DFT code", "known_error": "In our tests on 61 crystals, our DFT code and VASP agreed within 0.05 eV on a centre and 1 point on a share nine times in ten, but another choice of orbitals often changes a share by 10 to 60% of itself, and typically moves a centre by 0.1 eV, or by 0.3 for an early metal's d and 0.7 for a metal's p."}, "notes": ["Our DFT code projects the states on free atoms' orbitals, made orthogonal by Löwdin's method, and our own script averages over energy, so counts and shares are approximate.", "A shell's centre is the mean energy of the middle 80% of its filled states, over all its element's atoms, and its marks are the means around their 10% and 90% points. Its count includes its share of the bonds, so a formally empty shell has one too.", "Energies are from the Fermi level, and states are counted down to −12 eV, or −17 for In 5s, In 5p, Te 5s and Te 5p. A shell may have gaps between its marks, so its centre is a mean and needn't be a level. Weight in a distant band can pull a mark far out, and the centre too.", "Densities of states are of both spins, and are converged to about 5%, except beside narrow peaks and in dips. Those at the Fermi level are averaged over about 0.1 eV, so beside a steep edge they take in its tail.", "The rest of the states lies in shells that aren't named, such as most elements' outer s, or in no orbital, as between the atoms. Most metals' empty p shells aren't projected on, so their neighbours' counts and shares take in part of that weight.", "These states are calculated without spin–orbit coupling, which would split In 5p and Te 5p.", "The remaining notes are on the crystal's structure and ground state.", "r²SCAN+rVV10 puts Cu's and Ag's filled d levels too high, so such a compound's gap is typically 0.6 to 1.1 eV too narrow, and can close."], "caution": "The crystal's structure or ground state is in some doubt; see the notes after the results.", "structure": {"cell": {"a": 12.227}, "sites": [["Ag", "4a", 0, 0, 0], ["In", "4c", 0.25, 0.25, 0.25], ["In", "16e", 0.6319, 0.6319, 0.6319], ["Te", "16e", 0.3843, 0.3843, 0.3843], ["Te", "16e", 0.87, 0.87, 0.87]], "relaxed_in": "r²SCAN+rVV10", "starting_structure": "a calculated one from the Alexandria database"}, "values": {"filled_shells": {"Ag 4d": {"electrons_per_atom": 9.9, "centre_eV": -3.79, "lower_mark_eV": -4.5, "upper_mark_eV": -2.2}, "In 5s": {"electrons_per_atom": 1.1, "centre_eV": -5.8, "lower_mark_eV": -10.6, "upper_mark_eV": -3.3}, "In 5p": {"electrons_per_atom": 1.8, "centre_eV": null, "lower_mark_eV": null, "upper_mark_eV": -1.3}, "Te 5s": {"electrons_per_atom": 1.7, "centre_eV": -10.79, "lower_mark_eV": -11.7, "upper_mark_eV": -7.3}, "Te 5p": {"electrons_per_atom": 4.4, "centre_eV": -2.17, "lower_mark_eV": -5.1, "upper_mark_eV": -0.4}}, "states_at_the_fermi_level_per_eV_per_atom": null, "mean_states_per_eV_per_atom_in_ranges_from_the_fermi_level": {"−1.5 to 0 eV": 0.79, "−0.3 to 0 eV": 0.59, "0 to 0.3 eV": 0.009, "0 to 1.5 eV": 0.17}, "shares_at_the_fermi_level_percent": {"Te 5p": 89, "Ag 4d": 6, "In 5p": 2, "In 5s": 1, "the rest": 2}, "states_at_the_fermi_level_per_eV_per_atom_of_its_element": null}, "ground_state": {"method": "r²SCAN+rVV10", "program": "our DFT code", "energy_above_hull_meV_per_atom": 62, "magnetic_order": "none"}, "notes_on_the_results": {"notes": ["Part of In 5p lies far down, among the s bands, which pull its lower mark down to −11.1 eV, and can pull its centre too, which comes out at −4.57 eV, so neither is given as a value.", "No value is given for the states at the Fermi level, since the states vary too steeply with energy there for an average to describe them.", "Within 1.5 eV of the Fermi level the density of states, per eV and atom and averaged over about 0.1 eV, is highest (1.10) at −0.50 eV. It stays above half of that from −1.63 to −0.33 eV, which reaches beyond those 1.5 eV. Within 1.5 eV of the Fermi level it is lowest (0.010) at +0.20 eV.", "The remaining notes are on the crystal's structure and ground state.", "The crystal lies 62 meV per atom above another structure of this formula, one from the Materials Project in space group C2.", "Another structure of this formula, one from the Materials Project in space group P-42m, lies 58 meV per atom below the crystal."]}, "run_times": {"this_property": ["Our DFT code, r²SCAN+rVV10 single point with density of states (14 atoms, 5×5×5 k-mesh, 10×10×10 k-mesh for the density of states): 79 s on 16 vCPUs (Intel Xeon)."]}}